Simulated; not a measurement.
{"formula": "SrSO4", "space_group": "Cmcm", "property": "effective masses", "method": {"name": "r²SCAN without spin–orbit coupling or phonons, as the bare bands' conductivity masses, averaged over each edge's carriers at 300 K", "program": "The DFT code and BoltzTraP2 26.3.1", "known_error": "We have no test on bands as narrow as its holes', whose masses depend strongly on the functional, and whose real carriers often hop as small polarons, while in our tests the electrons' masses of 12 semiconductors were 8% off HSE06's."}, "notes": ["A carrier's mass is the harmonic mean over directions.", "The distance to the next band is the least at one k-point, among the states within 0.1 eV of the edge.", "Coordinates of k are in the reciprocal axes of the conventional cell.", "The remaining notes are on the crystal's structure and ground state.", "The gap in r²SCAN is typically 20 to 30% too narrow, by our tests."], "values": {"electron_mass_mₑ": 0.51, "electron_masses_by_direction_mₑ": {"along a": 0.49, "along c": 0.51, "along b": 0.54}, "electron_density_of_states_mass_mₑ": 0.51, "effective_density_of_conduction_states_at_300_K_per_cm3": 9.1e+18, "conduction_bottom_at": "Γ", "distance_to_the_next_conduction_band_eV": 1.96, "hole_mass_mₑ": 5.0, "hole_masses_by_direction_mₑ": {"along a": 2.9, "along b": 5.1, "along c": 15}, "hole_density_of_states_mass_mₑ": 8.0, "effective_density_of_valence_states_at_300_K_per_cm3": 5.7e+20, "valence_top_at": "zone-boundary point k = (1, 0, 0)", "distance_to_the_next_valence_band_eV": 0.0}, "structure": {"cell": {"a": 7.275, "b": 6.503, "c": 7.376}, "sites": [["Sr", "4c", 0, 0.1598, 0.25], ["S", "4c", 0, 0.6606, 0.25], ["O", "8f", 0, 0.2037, 0.5887], ["O", "8g", 0.1643, 0.5262, 0.25]], "relaxed_in": "r²SCAN", "starting_structure": "a calculated one from the Alexandria database"}, "ground_state": {"method": "r²SCAN", "program": "dft", "energy_above_hull_meV_per_atom": 9, "magnetic_order": "none"}, "notes_on_the_results": {"notes": ["The remaining notes are on the crystal's structure and ground state.", "The crystal lies 9 meV per atom above another structure of this formula, one built by analogy with a form of SrSeO₄, in space group P2_1/c.", "Another structure of this formula, a measured one (COD 9004483) in space group Pnma, lies 7 meV per atom below the crystal."]}, "run_times": {"this_property": ["r²SCAN single point with band energies, 2 runs (12 atoms, 75 k-points): 7 s (bands at 4 k-points) and 14 s (bands at 64 k-points) on 4 vCPUs (AMD EPYC).", "r²SCAN single point with band energies, 4 runs (12 atoms, 75 k-points): from 7 s to 12 s (both of those: bands at 320 k-points) on 16 vCPUs (AMD EPYC), summing to 37 s.", "BoltzTraP2, band interpolation and Boltzmann transport (12 atoms, 6 bands, 427 irreducible k-points): 22 s on 4 vCPUs (AMD EPYC).", "Together these used 13 vCPU-minutes."]}}